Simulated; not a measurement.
{"formula": "PbO", "space_group": "Pbcm", "property": "band gap's change with temperature", "method": {"name": "the non-adiabatic theory of Allen, Heine and Cardona, with r²SCAN's electrons and harmonic phonons from displaced atoms in a supercell", "program": "VASP 6.6.1, with our DFT code for the Born charges and the electronic permittivity; UPET 0.3.1 for the learned potentials; phonopy 4.13.0 to test the phonons; and our own scripts for the force constants, the longest polar waves and Fröhlich's estimate", "known_error": "In our tests on tetrahedral group IV, III–V and II–VI semiconductors, 12 slopes near 300 K were typically 12% off measurement, mostly too gentle, and 15 zero-point shifts 40% off (most against the values in Miglio et al., arXiv:2011.12765), mostly too large in size, but other crystals may err far more: in LiH the method missed nearly all of the gap's measured fall from 0 to 300 K."}, "notes": ["Each shift, and each change of the cell, is from the static crystal, whose atoms are at rest. A band edge's shift is positive upward in energy. The edges' wave vectors are the ground state's, and a real or warm crystal may order its valleys otherwise. Excitons, spin–orbit coupling and the phonons' anharmonicity are left out.", "Any expansion would have been doubtful here, as the learned potential that gives it has no dispersion, which layers, chains and molecules need.", "The phonons were calculated in one supercell, of 96 atoms and with one wave vector for its electrons, and interpolated to a mesh of 12×14×16, with a correction for longer polar waves.", "A broadening of the levels by 20 meV leaves the polar phonons' part of the slope unsure by about 20%, and usually too steep.", "With Pb, spin–orbit coupling can change an edge and its shift.", "The vibrations are calculated without rVV10, in the cell that was relaxed with it.", "In our tests on layered HfS₂ and MoSe₂, the gap's fall from 0 to 300 K at a fixed lattice was a fifth and a half of the measured one (PMC9502516 and PMC8978178), and the expansion made both misses larger.", "The real gap of some compounds of divalent Pb widens with warming. If this is such a crystal, even the slope's sign may be wrong. After our tests, and with our DFT code, this method gave PbTe +0.03 meV/K in all and −0.08 at a fixed lattice, against a measured +0.3 to +0.5 (quoted in arXiv:1809.02643).", "Fröhlich's binding, αħω, is what the field of the polar phonons alone would give a carrier at its band edge, and is only for comparison. Its mass is the square of the mean of √m over directions and over the edge's bands, a polar phonon's energy from the edge.", "A band edge's k is in the reciprocal vectors of the cell that is given.", "The remaining notes are on the crystal's structure and ground state.", "The crystal's relaxation began in space group Pca2_1 with 8 atoms in the primitive cell, and ended within 0.03 Å of the higher symmetry of space group Pbcm.", "The gap in r²SCAN+rVV10 is typically 20 to 30% too narrow, by our tests.", "With spin–orbit coupling a gap in r²SCAN+rVV10 is usually too narrow, so it needn't be nearer the real one than the gap without."], "caution": "Some of these results are doubtful; see the notes after them.", "structure": {"cell": {"a": 5.93, "b": 5.508, "c": 4.706}, "sites": [["Pb", "4d", 0.2298, 0.0109, 0.25], ["O", "4d", 0.1329, 0.407, 0.25]], "relaxed_in": "r²SCAN+rVV10", "starting_structure": "a calculated one from the Materials Project"}, "values": {"slope_at_300_K_meV_per_K": null, "zero_point_shift_meV": null, "shift_at_300_K_meV": null, "change_from_0_to_300_K_meV": null, "band_gap_at_300_K_in_r²SCAN+rVV10_eV": null, "by_vibrations_at_a_fixed_lattice": {"slope_at_300_K_meV_per_K": -0.6, "zero_point_shift_meV": -283, "shift_at_300_K_meV": -398}, "valence_edge_at_a_fixed_lattice": {"at": "Γ", "slope_at_300_K_meV_per_K": 0.39, "zero_point_shift_meV": 204, "shift_at_300_K_meV": 281}, "conduction_edge_at_a_fixed_lattice": {"at": "a point near k = (0.49, 0.44, 0.37)", "slope_at_300_K_meV_per_K": -0.21, "zero_point_shift_meV": -79, "shift_at_300_K_meV": -117}, "frohlich_coupling": {"hole": 6.1, "electron": 1.3}, "frohlich_binding_meV": {"hole": 268, "electron": 58}, "frohlich_mass_m_e": {"hole": 7.0, "electron": 0.35}, "mean_electronic_permittivity": 6.2, "mean_static_permittivity": 47.4, "mean_polar_phonon_meV": 43, "mean_phonon_meV": 27, "rms_displacement_along_one_axis_pm": {"O": {"0 K": 6.1, "300 K": 11.4}, "Pb": {"0 K": 3.5, "300 K": 11.1}}}, "measured": ["The measured band gap is 2.7 eV, at an unstated temperature, taken here to be of the form with space group Pbcm (quoted by Perry and Wilkinson, Applied Physics A, 2007).", "A measured gap includes the effects of vibrations and of spin–orbit coupling, which usually narrow it, and an optical one is lower again by the exciton's binding. Where the gap is indirect, a value that isn't said to be direct or indirect may be the lowest direct gap.", "Measured: static permittivity 25.9 (β-PbO massicot, orthorhombic)."], "ground_state": {"method": "r²SCAN+rVV10", "program": "our DFT code", "energy_above_hull_meV_per_atom": 0, "band_gap_eV": 2.43, "band_gap_with_spin_orbit_eV": 2.31, "magnetic_order": "none"}, "notes_on_the_results": {"notes": ["The crystal distorts, or has imaginary modes at rest or under a slight strain, in the learned potential PET-OMAD, which relaxes the structure in place of DFT.", "The thermal expansion is left out, since in the learned potential PET-MAD, which relaxes the structure in place of DFT, the crystal's phonons, averaged over its pulls and pushes, have an imaginary mode of 17i cm⁻¹.", "It may be unstable, or turn so under a slight strain, but a potential can also invent such a mode.", "Without the expansion there are no totals, and the values at a fixed lattice aren't those of a real crystal.", "Halving that mesh moves the shifts at 0 and 300 K by 17 and 9 meV, and the slope by 0.04 meV/K.", "Another valley lies close to the valence edge, and may shift differently.", "A hole couples so strongly that it may well trap itself, which this theory leaves out.", "A few long sound waves come out imaginary or next to zero from the interpolation, and the imaginary ones are left out.", "In VASP's runs for the vibrations, the gap between the wave vectors of the ground state's edges is 2.45 eV before any shift.", "The modes that slide and bend the layers are therefore rough, and so is the slope, which they feed."]}, "run_times": {"this_property": ["Our DFT code, r²SCAN single point (8 atoms, 96 k-points): 10 s on 4 vCPUs (AMD EPYC).", "Our DFT code, r²SCAN DFPT permittivity and Born charges with their ground state (8 atoms, 96 k-points, further k-points of its own for the field's response): 15 s on 16 vCPUs (AMD EPYC).", "The learned potential PET-OMAD, relaxation, and quasi-harmonic phonons in supercells (8-atom unit cell): 71 s on 4 vCPUs (Intel Xeon).", "The learned potential PET-MAD, relaxation, and quasi-harmonic phonons in supercells (8-atom unit cell): 82 s on 4 vCPUs (Intel Xeon).", "Our DFT code, r²SCAN+rVV10 single point with band energies, 3 runs (8 atoms, 72 k-points): from 7 s to 11 s (both of those: bands at 4 k-points) on 4 vCPUs (AMD EPYC), summing to 28 s."]}}